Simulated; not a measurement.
{"formula": "Mg2In", "space_group": "P-1", "property": "orbital make-up of the electronic states", "method": {"name": "r²SCAN, with Löwdin's projections of the states", "program": "our DFT code", "known_error": "In our tests on 61 crystals, our DFT code and VASP agreed within 0.05 eV on a centre and 1 point on a share nine times in ten, but another choice of orbitals often changes a share by 10 to 60% of itself, and typically moves a centre by 0.1 eV, or by 0.3 for an early metal's d and 0.7 for a metal's p."}, "notes": ["Our DFT code projects the states on free atoms' orbitals, made orthogonal by Löwdin's method, and our own script averages over energy, so counts and shares are approximate.", "A shell's centre is the mean energy of the middle 80% of its filled states, over all its element's atoms, and its marks are the means around their 10% and 90% points. Its count includes its share of the bonds, so a formally empty shell has one too.", "Energies are from the Fermi level, and states are counted down to −17 eV. A shell may have gaps between its marks, so its centre is a mean and needn't be a level. Weight in a distant band can pull a mark far out, and the centre too.", "Densities of states are of both spins, and are converged to about 5%, except beside narrow peaks and in dips. Those at the Fermi level are averaged over about 0.1 eV, so beside a steep edge they take in its tail.", "These states are calculated without spin–orbit coupling, which would split In 5p.", "The remaining notes are on the crystal's structure and ground state.", "The crystal's structure is within 0.1 Å of space group C2/m."], "caution": "Some of these results are doubtful; see the notes after them.", "structure": {"cell": {"a": 4.478, "b": 5.446, "c": 6.335, "alpha": 105.37, "beta": 90.35, "gamma": 114.11}, "sites": [["Mg", "1a", 0, 0, 0], ["Mg", "1b", 0, 0, 0.5], ["Mg", "2i", 0.3302, 0.6613, 0.1746], ["In", "2i", 0.3399, 0.678, 0.6828]], "relaxed_in": "r²SCAN", "starting_structure": "a calculated one from the Alexandria database"}, "values": {"filled_shells": {"In 5s": {"electrons_per_atom": 1.6, "centre_eV": -5.54, "lower_mark_eV": -8.0, "upper_mark_eV": -1.7}, "In 5p": {"electrons_per_atom": 3.2, "centre_eV": -2.74, "lower_mark_eV": -5.9, "upper_mark_eV": -0.6}}, "states_at_the_fermi_level_per_eV_per_atom": 0.38, "mean_states_per_eV_per_atom_in_ranges_from_the_fermi_level": {"−1.5 to 0 eV": 0.37, "−0.3 to 0 eV": 0.37, "0 to 0.3 eV": 0.39, "0 to 1.5 eV": 0.4}, "shares_at_the_fermi_level_percent": {"In 5p": 43, "In 5s": 8, "the rest": 49}, "states_at_the_fermi_level_per_eV_per_atom_of_its_element": {"In 5s": 0.093, "In 5p": 0.48}}, "ground_state": {"method": "r²SCAN", "program": "our DFT code", "energy_above_hull_meV_per_atom": 20, "magnetic_order": "none"}, "notes_on_the_results": {"notes": ["Within 1.5 eV of the Fermi level the density of states, per eV and atom and averaged over about 0.1 eV, is highest (0.44) at +1.40 eV. Within 1.5 eV of the Fermi level it is lowest (0.34) at −0.50 eV.", "The rest of the states lies in shells that aren't named, such as most elements' outer s, or in no orbital, as between the atoms. At the Fermi level it is so large that the named shells are a poor description. Most metals' empty p shells aren't projected on, so their neighbours' counts and shares take in part of that weight.", "The remaining notes are on the crystal's structure and ground state.", "The crystal lies 20 meV per atom above another structure of this formula, one from the Materials Project in space group P-62m."]}, "run_times": {"this_property": ["Our DFT code, r²SCAN single point with density of states (6 atoms, 432 k-points, 2,464-point k-mesh for the density of states): 23 s on 16 vCPUs (AMD EPYC)."]}}